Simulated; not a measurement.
{"formula": "Rb3AsF6", "space_group": "R3", "property": "orbital make-up of the electronic states", "method": {"name": "r²SCAN, with Löwdin's projections of the states", "program": "our DFT code", "known_error": "In our tests on 61 crystals, our DFT code and VASP agreed within 0.05 eV on a centre and 1 point on a share nine times in ten, but another choice of orbitals often changes a share by 10 to 60% of itself, and typically moves a centre by 0.1 eV, or by 0.3 for an early metal's d and 0.7 for a metal's p."}, "notes": ["Our DFT code projects the states on free atoms' orbitals, made orthogonal by Löwdin's method, and our own script averages over energy, so counts and shares are approximate.", "A shell's centre is the mean energy of the middle 80% of its filled states, over all its element's atoms, and its marks are the means around their 10% and 90% points. Its count includes its share of the bonds, so a formally empty shell has one too.", "What a shell has below the lowest energy that is counted, as in the 2s bands of N, O and F, is left out, so its count can be short.", "Energies are from the valence-band top, and states are counted down to −12 eV, or −17 for Rb 4p and As 4s. A shell may have gaps between its marks, so its centre is a mean and needn't be a level. Weight in a distant band can pull a mark far out, and the centre too.", "The shares of the highest filled and the lowest empty state are means over any states that are degenerate with them. Those within 0.3 eV can differ, since a flatter band nearby can outweigh that state.", "These states are calculated without spin–orbit coupling, which would split Rb 4p.", "The remaining notes are on the crystal's structure and ground state.", "The gap of a halide in r²SCAN is typically 25 to 35% too narrow, by our tests."], "caution": "Some of these results are doubtful; see the notes after them.", "structure": {"cell": {"a": 6.717, "c": 15.075}, "sites": [["Rb", "3a", 0, 0, 0], ["Rb", "3a", 0, 0, 0.2464], ["Rb", "3a", 0, 0, 0.4931], ["As", "3a", 0, 0, 0.7536], ["F", "9b", 0.0476, 0.8086, 0.8311], ["F", "9b", 0.0638, 0.3277, 0.3627]], "relaxed_in": "r²SCAN", "starting_structure": "a calculated one from the Open Quantum Materials Database"}, "values": {"filled_shells": {"Rb 4p": {"electrons_per_atom": 6.0, "centre_eV": -9.0, "lower_mark_eV": -9.3, "upper_mark_eV": -8.8}, "As 4s": {"electrons_per_atom": 1.7, "centre_eV": -6.99, "lower_mark_eV": -10.2, "upper_mark_eV": 0.0}, "As 4p": {"electrons_per_atom": 1.3, "centre_eV": -4.91, "lower_mark_eV": -5.6, "upper_mark_eV": -1.9}, "F 2p": {"electrons_per_atom": 5.7, "centre_eV": -3.06, "lower_mark_eV": -5.7, "upper_mark_eV": -1.7}}, "shares_within_0.3_eV_of_the_valence_band_top_percent": {"F 2p": 68, "As 4s": 23, "As 4p": 4, "the rest": 4}, "shares_within_0.3_eV_of_the_conduction_band_bottom_percent": {"As 4p": 37, "F 2p": 12, "As 4s": 2, "the rest": 48}, "shares_of_the_highest_filled_state_percent": {"F 2p": 69, "As 4s": 23, "As 4p": 5, "the rest": 4}, "shares_of_the_lowest_empty_state_percent": {"As 4p": 38, "F 2p": 12, "As 4s": 1, "the rest": 49}}, "ground_state": {"method": "r²SCAN", "program": "our DFT code", "energy_above_hull_meV_per_atom": 61, "magnetic_order": "none"}, "notes_on_the_results": {"notes": ["The highest energy at which Rb 4p holds most of the states is −8.68 eV, and the next band begins 3.00 eV above that.", "The rest of the states lies in shells that aren't named, such as most elements' outer s, or in no orbital, as between the atoms. At the conduction-band bottom it is so large that the named shells are a poor description. Most metals' empty p shells aren't projected on, so their neighbours' counts and shares take in part of that weight.", "The remaining notes are on the crystal's structure and ground state.", "Learned potentials relaxed some other structures of this formula and put them higher, and DFT didn't calculate them, so one may still be lower."]}, "run_times": {"this_property": ["Our DFT code, r²SCAN single point with density of states (10 atoms, 5×5×5 k-mesh, 10×10×10 k-mesh for the density of states): 10 s on 16 vCPUs (AMD EPYC)."]}}